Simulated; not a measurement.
{"formula": "Hf3ZrO8", "space_group": "P1", "property": "spin–orbit splittings at the band edges", "method": {"name": "r²SCAN with spin–orbit coupling", "program": "dft", "known_error": "In our tests on 11 semiconductors with no atom heavier than tellurium, r²SCAN's split-off energies were typically 5% under the measured ones (in Carrier and Wei, arXiv:cond-mat/0403409), while its gaps are usually too narrow, and its spin splittings have had only one test against measurement (Sakano et al., arXiv:1205.3005)."}, "notes": ["The bands, and so the gap, were made self-consistent with spin–orbit coupling, with no atom moved.", "Coordinates of k are in the reciprocal axes of the conventional cell.", "The remaining notes are on the crystal's structure and ground state.", "The gap in r²SCAN is typically 20 to 30% too narrow, by our tests."], "structure": {"cell": {"a": 5.041, "b": 5.069, "c": 5.256, "alpha": 90.09, "beta": 90.01, "gamma": 90.15}, "sites": [["Hf", "1a", 0, 0, 0], ["Hf", "1a", 0, 0.5007, 0.4353], ["Hf", "1a", 0.5346, 0.5004, 0.9356], ["Zr", "1a", 0.5329, 0.0008, 0.4989], ["O", "1a", 0.1954, 0.1417, 0.3358], ["O", "1a", 0.2008, 0.6429, 0.1035], ["O", "1a", 0.3369, 0.1406, 0.8374], ["O", "1a", 0.3373, 0.6371, 0.6027], ["O", "1a", 0.7301, 0.2514, 0.1981], ["O", "1a", 0.7312, 0.7498, 0.2353], ["O", "1a", 0.8069, 0.2504, 0.7001], ["O", "1a", 0.8076, 0.7491, 0.7367]], "relaxed_in": "r²SCAN", "starting_structure": "an ordered model of a disordered alloy, made by putting other elements into a structure from the Materials Project or the Crystallography Open Database and relaxing it with the learned potential PET-OMat"}, "values": {"r²SCAN_gap_without_the_coupling_eV": 4.65, "r²SCAN_gap_with_the_coupling_eV": 4.62, "valence_top_at": "Γ", "conduction_bottom_at": "near k = (0.46, −0.39, 0.24)", "valence_spin_splitting_meV": 0, "valence_spin_splitting_coefficient_α_eV_Å": 0.05, "conduction_spin_splitting_meV": 54}, "ground_state": {"method": "r²SCAN", "program": "dft", "energy_above_hull_meV_per_atom": 20, "magnetic_order": "none"}, "notes_on_the_results": {"notes": ["Without the coupling, the valence edge at Γ has three levels within 207 meV. With it, the second pair of levels there lies 73 meV lower than the first, and the third 213 meV lower. The closest fit to one threefold level has a split-off energy of 39 meV. That doesn't count as a value, since unrelated levels can fit so small an energy by chance.", "Without the coupling, the conduction edge isn't a threefold level that lies clear of the other bands, so it gets no split-off energy.", "Spins at the valence edge: the band's two branches lie within 1 meV of each other. Near Γ they part by 2αk, with a linear coefficient α of 0.05 eV Å roughly across [0 1 0] and next to nothing along it. The spins mix Rashba's pattern with Dresselhaus's. Their component along any one axis makes up at most 84% of their squared length, with each direction of k weighted by its splitting squared. By the same measure, Rashba's pattern makes up 83%.", "Spins at the conduction edge: the band's two branches lie 54 meV apart, with their spins roughly along [3 1 −2]. The edge is a valley away from the k-points at which time reversal makes them meet, so it has no linear coefficient. Of such points the band comes nearest to the edge at the zone-boundary point k = (0.5, −0.5, 0), 127 meV higher, near which its branches part by 2αk, with α of 0.33 eV Å roughly along [2 −1 −1], 0.15 roughly along [1 0 2], and next to nothing at right angles to both."]}, "run_times": {"this_property": ["r²SCAN+SOC single point with band energies (12 atoms, 90 k-points, with a search for the band edges over many further k-points): 21 s on 16 vCPUs (AMD EPYC)."]}}